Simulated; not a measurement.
{"formula": "CaGe5Br12", "space_group": "C2/m", "property": "refractive index and optical absorption", "method": {"name": "r²SCAN+rVV10 by independent particles, moved to HSE06's gap, without excitons, local fields, phonons or spin–orbit coupling", "program": "dft", "known_error": "In our tests on 54 crystals with direct gaps over 1.2 eV, it missed the refractive index measured below the gap by 3% on average, while Abbe numbers were about a quarter too high, and absorption near the edge was often only half the measured."}, "notes": ["Local fields would lower the index and the absorption most for light polarised perpendicular to its layers. In our tests on four layered semiconductors, that index less the one within the layers was 0.2 to 0.6 too high, so a large birefringence may be half the real one, and a small one many times too small or of the wrong sign.", "The onsets share the error of HSE06's gap. In our tests on 31 oxides and halides of Zn, Cd, Ga, In, Ge, Sn or Sb, HSE06's gap was nearly always narrower than the measured one, by 0.55 eV on average.", "The remaining notes are on the crystal's structure and ground state.", "The gap of a halide in r²SCAN+rVV10 is typically 25 to 35% too narrow, by our tests."], "values": {"refractive_index_at_long_wavelengths": 2.32, "electronic_permittivity": 5.39, "refractive_index_at_589_nm": 2.46, "refractive_index_at_589_nm_by_polarisation": {"perpendicular to the ab plane": 2.39, "along b": 2.5, "along a": 2.5}, "birefringence_at_long_wavelengths": 0.087, "birefringence_at_589_nm": 0.106, "abbe_number": 13, "onset_of_direct_absorption_at_1_per_μm_eV": 3.41, "onset_above_band_gap_eV": 0.38, "onset_of_direct_absorption_at_10_per_μm_eV": 3.82, "direct_absorption_at_589_nm_per_μm": 0, "efficiency_of_an_ideal_solar_cell_0.5_μm_thick_by_direct_absorption_percent": 2.2}, "structure": {"cell": {"a": 6.983, "b": 12.095, "c": 12.841, "beta": 100.44}, "sites": [["Ca", "2a", 0, 0, 0], ["Ge", "2d", 0, 0.5, 0.5], ["Ge", "4g", 0, 0.3333, 0], ["Ge", "4h", 0, 0.1669, 0.5], ["Br", "4i", 0.1248, 0, 0.3734], ["Br", "4i", 0.2982, 0, 0.8725], ["Br", "8j", 0.1246, 0.3332, 0.3742], ["Br", "8j", 0.2128, 0.1704, 0.1274]], "relaxed_in": "r²SCAN+rVV10", "starting_structure": "a calculated one from the Alexandria database"}, "ground_state": {"method": "r²SCAN+rVV10", "program": "dft", "energy_above_hull_meV_per_atom": 14, "magnetic_order": "none"}, "notes_on_the_results": {"notes": ["Every transition is moved up by 0.51 eV, which makes the least direct gap 3.05 eV, as in HSE06. The band gap in HSE06 is 3.03 eV, and without phonons nothing is absorbed between the two. The calculated cell is nearly 3 copies of a smaller one, whose bands it folds together, so the least direct gap here may be an indirect gap of that smaller cell.", "The transition across r²SCAN+rVV10's least direct gap, at Γ in this cell's folded zone, is weak: its Kane energy 2|p|²/m is 0.41 eV, as a mean over polarisations. The first transition at that point whose mean Kane energy is 1 eV or more lies 1.13 eV higher.", "Direct absorption that is under 1 per μm, but can still matter in a thick piece, begins at the least direct gap of 3.05 eV.", "Some polarisation reaches 1 per μm at 3.10 eV, and at 3.61 eV all of them do, a spread of 0.51 eV. The first polarisation lies perpendicular to the ab plane and the last along b, 90° apart.", "Up to 10 eV, the mean ε₂, smoothed by 0.1 eV, has peaks of 8.7 at 4.7 eV and 12 at 5.6 eV.", "Sunlight (AM1.5G) offers 1.7 mA/cm² above the band gap of 3.03 eV, of which a film 500 nm thick on a mirror, with no reflection at its front, absorbs 0.9. With only the radiative loss of a perfect absorber with that gap, a film's efficiency would be 2.2%."]}, "run_times": {"this_property": ["HSE06 single point with band energies (18 atoms, 24 k-points, bands at 5 k-points): 32 s on 32 vCPUs (Intel Xeon).", "r²SCAN+rVV10 single point with independent-particle optics (18 atoms, 40 k-points, 20-point k-mesh for the optics, 181 bands, k·p interpolation between the k-points): 28 s on 16 vCPUs (AMD EPYC).", "r²SCAN+rVV10 single point with independent-particle optics (18 atoms, 40 k-points, 1 k-point for the optics, 45 empty bands): 16 s on 16 vCPUs (AMD EPYC).", "Together these used 29 vCPU-minutes."]}}